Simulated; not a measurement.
{"formula": "KLiPuSe3", "space_group": "Cmcm", "property": "orbital make-up of the electronic states", "method": {"name": "r²SCAN+rVV10, with Löwdin's projections of the states", "program": "our DFT code", "known_error": "In our tests on 61 crystals, our DFT code and VASP agreed within 0.05 eV on a centre and 1 point on a share nine times in ten, but another choice of orbitals often changes a share by 10 to 60% of itself, and typically moves a centre by 0.1 eV, or by 0.3 for an early metal's d and 0.7 for a metal's p."}, "notes": ["Our DFT code projects the states on free atoms' orbitals, made orthogonal by Löwdin's method, and our own script averages over energy, so counts and shares are approximate.", "A shell's centre is the mean energy of the middle 80% of its filled states, over all its element's atoms, and its marks are the means around their 10% and 90% points. Its count includes its share of the bonds, so a formally empty shell has one too.", "Energies are from the valence-band top, and states are counted down to −12 eV, or −17 for K 3p, Pu 6d and Se 4p. A shell may have gaps between its marks, so its centre is a mean and needn't be a level. Weight in a distant band can pull a mark far out, and the centre too.", "In reality the 5f states of Pu are much changed by spin–orbit coupling and by correlation, which are left out, so their figures are only a rough guide.", "The shares of the highest filled and the lowest empty state are means over any states that are degenerate with them. Those within 0.3 eV can differ, since a flatter band nearby can outweigh that state.", "The rest of the states lies in shells that aren't named, such as most elements' outer s, or in no orbital, as between the atoms. Most metals' empty p shells aren't projected on, so their neighbours' counts and shares take in part of that weight.", "The d shell of Pu is wide enough to take in part of the neighbours' states, so its weight in the filled states can be too high.", "These states are calculated without spin–orbit coupling, which would split Se 4p, and could mix or swap the make-up of the band edges.", "The remaining notes are on the crystal's structure and ground state.", "A partly filled 5f shell has several states in r²SCAN, and a calculation can end in one that is up to 0.1 eV per atom above the lowest, with another gap and another ranking of the magnetic orders.", "r²SCAN puts the filled 5f levels of plutonium too high and the empty ones too low, so the real gap may be much wider than r²SCAN's.", "The ground state's band edges weren't searched for again with spin–orbit coupling, so its gap with that may be too wide. The ground state's two gaps alone don't show whether spin–orbit coupling has inverted the bands.", "r²SCAN+rVV10 can choose the wrong magnetic order, or give one to a crystal that really has none."], "caution": "The crystal's structure or ground state is in some doubt; see the notes after the results.", "values": {"filled_shells": {"K 3p": {"electrons_per_atom": 6.0, "centre_eV": -13.26, "lower_mark_eV": -13.4, "upper_mark_eV": -13.1}, "Pu 6d": {"electrons_per_atom": 2.5, "centre_eV": null, "lower_mark_eV": null, "upper_mark_eV": -1.3}, "Pu 5f": {"electrons_per_atom": 5.1, "centre_eV": -1.37, "lower_mark_eV": -2.2, "upper_mark_eV": -0.4}, "Se 4p": {"electrons_per_atom": 4.7, "centre_eV": -1.7, "lower_mark_eV": -2.9, "upper_mark_eV": -0.7}}, "shares_within_0.3_eV_of_the_valence_band_top_percent": {"Pu 5f": 56, "Se 4p": 40, "Pu 6d": 2, "the rest": 2}, "shares_within_0.3_eV_of_the_conduction_band_bottom_percent": {"Pu 5f": 87, "Se 4p": 9, "Pu 6d": 2, "the rest": 2}, "shares_of_the_highest_filled_state_percent": {"Pu 5f": 70, "Se 4p": 29, "the rest": 1}, "shares_of_the_lowest_empty_state_percent": {"Pu 5f": 99, "the rest": 1}}, "structure": {"cell": {"a": 4.237, "b": 13.899, "c": 10.843}, "sites": [["K", "4c", 0, 0.2574, 0.25], ["Li", "4c", 0, 0.5372, 0.25], ["Pu", "4a", 0, 0, 0], ["Se", "4c", 0, 0.9392, 0.25], ["Se", "8f", 0, 0.3716, 0.5517]], "relaxed_in": "r²SCAN+rVV10", "starting_structure": "a calculated one from the Open Quantum Materials Database"}, "ground_state": {"method": "r²SCAN+rVV10", "program": "our DFT code", "energy_above_hull_meV_per_atom": 17, "magnetic_order": "antiferromagnetic", "kind_of_order_is_decided_in_this_method": false}, "notes_on_the_results": {"notes": ["Part of Pu 6d lies far down, among the s bands, which pull its lower mark down to −11.8 eV, and can pull its centre too, which comes out at −3.83 eV, so neither is given as a value.", "The highest energy at which K 3p holds most of the states is −13.17 eV, and the next band begins 0.65 eV above that.", "The remaining notes are on the crystal's structure and ground state.", "The ground state's moments on plutonium are the spins alone, without the orbital moments that spin–orbit coupling brings. The real moments on plutonium, and their order, may be quite different, or they may vanish.", "The magnetic order is undecided, since the lowest states are too close to rank with confidence."]}, "run_times": {"this_property": ["Our DFT code, r²SCAN+rVV10 single point with density of states (24 atoms, 63 k-points, 260-point k-mesh for the density of states, spin-polarised): 2.5 min on 16 vCPUs (Intel Xeon)."]}}